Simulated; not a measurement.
{"formula": "Sc2MgAg3", "space_group": "P4/mmm", "property": "orbital make-up of the electronic states", "method": {"name": "r²SCAN, with Löwdin's projections of the states", "program": "our DFT code", "known_error": "In our tests on 61 crystals, our DFT code and VASP agreed within 0.05 eV on a centre and 1 point on a share nine times in ten, but another choice of orbitals often changes a share by 10 to 60% of itself, and typically moves a centre by 0.1 eV, or by 0.3 for an early metal's d and 0.7 for a metal's p."}, "notes": ["Our DFT code projects the states on free atoms' orbitals, made orthogonal by Löwdin's method, and our own script averages over energy, so counts and shares are approximate.", "A shell's centre is the mean energy of the middle 80% of its filled states, over all its element's atoms, and its marks are the means around their 10% and 90% points. Its count includes its share of the bonds, so a formally empty shell has one too.", "Energies are from the Fermi level, and states are counted down to −12 eV, or −17 for Sc 3d. A shell may have gaps between its marks, so its centre is a mean and needn't be a level. Weight in a distant band can pull a mark far out, and the centre too.", "Densities of states are of both spins, and are converged to about 5%, except beside narrow peaks and in dips. Those at the Fermi level are averaged over about 0.1 eV, so beside a steep edge they take in its tail.", "The rest of the states lies in shells that aren't named, such as most elements' outer s, or in no orbital, as between the atoms. Most metals' empty p shells aren't projected on, so their neighbours' counts and shares take in part of that weight.", "The d shell of Sc is wide enough to take in part of the neighbours' states, so its weight in the filled states and at the Fermi level can be too high."], "values": {"filled_shells": {"Sc 3d": {"electrons_per_atom": 1.9, "centre_eV": -1.79, "lower_mark_eV": -5.5, "upper_mark_eV": -0.2}, "Ag 4d": {"electrons_per_atom": 9.8, "centre_eV": -5.35, "lower_mark_eV": -5.9, "upper_mark_eV": -4.7}}, "states_at_the_fermi_level_per_eV_per_atom": 0.69, "mean_states_per_eV_per_atom_in_ranges_from_the_fermi_level": {"−1.5 to 0 eV": 0.49, "−0.3 to 0 eV": 0.58, "0 to 0.3 eV": 0.67, "0 to 1.5 eV": 0.84}, "shares_at_the_fermi_level_percent": {"Sc 3d": 57, "Ag 4d": 5, "the rest": 38}, "states_at_the_fermi_level_per_eV_per_atom_of_its_element": {"Sc 3d": 1.19, "Ag 4d": 0.066}}, "structure": {"cell": {"a": 3.381, "c": 10.161}, "sites": [["Sc", "2g", 0, 0, 0.33], ["Mg", "1a", 0, 0, 0], ["Ag", "1d", 0.5, 0.5, 0.5], ["Ag", "2h", 0.5, 0.5, 0.1622]], "relaxed_in": "r²SCAN", "starting_structure": "a calculated one from the Alexandria database"}, "ground_state": {"method": "r²SCAN", "program": "our DFT code", "energy_above_hull_meV_per_atom": 16, "magnetic_order": "none"}, "notes_on_the_results": {"notes": ["Within 1.5 eV of the Fermi level the density of states, per eV and atom and averaged over about 0.1 eV, is highest (1.25) at +0.55 eV. Within 1.5 eV of the Fermi level it is lowest (0.32) at the lower end of that range."]}, "run_times": {"this_property": ["Our DFT code, r²SCAN single point with density of states (6 atoms, 484 k-points, 2,527-point k-mesh for the density of states): 34 s on 4 vCPUs (AMD EPYC)."]}}